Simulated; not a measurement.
{"formula": "Al2SbAs", "space_group": "P-4m2", "property": "point defect", "of": {"defect": "Sb vacancy"}, "method": {"name": "HSE06 supercell at one k-point, with the atoms relaxed from where r²SCAN+rVV10 left them after a search in PBEsol, and corrected for its size, with r²SCAN+rVV10's changes of energy in a larger supercell of 96 atoms", "program": "VASP 6.6.1, with our DFT code for the band gap and the permittivities, and pydefect 0.10.1 for the correction", "known_error": "Seven anion vacancies' levels were 0.5 eV from measured ones on average; those tests had no larger supercell and no relaxation in the hybrid."}, "notes": ["Charges from +3 to −3 were calculated, in a supercell of 48 atoms whose images lie 11.1 Å apart. There, at one mean-value k-point, away from Γ, VASP relaxed 19 defect structures with PBEsol, and then, with r²SCAN+rVV10, the best at each charge that the defect held. A relaxation stops, often at its first step in the second functional, once it is predicted to gain under 4 meV more in the first or 8 meV in the second, and that gain is counted. One that runs out of steps may have up to 50 meV left. The size correction (after Kumagai and Oba) uses a static permittivity of 11.0 to 11.2 by axis.", "The remaining notes are on the crystal's structure and ground state.", "Without spin–orbit coupling, a narrow gap in r²SCAN+rVV10 of a compound of Sb, Te, Hg or Tl can be too wide as well as too narrow.", "With spin–orbit coupling a gap in r²SCAN+rVV10 is usually too narrow, so it needn't be nearer the real one than the gap without."], "caution": "Some of these results are doubtful; see the notes after them.", "structure": {"cell": {"a": 4.177, "c": 5.92}, "sites": [["Al", "2g", 0, 0.5, 0.2692], ["Sb", "1a", 0, 0, 0], ["As", "1c", 0.5, 0.5, 0.5]], "relaxed_in": "r²SCAN+rVV10", "starting_structure": "an ordered model of a disordered alloy, made by putting other elements into a structure from the Materials Project or the Crystallography Open Database and relaxing it with the learned potential PET-OMat"}, "values": {"host_band_gap_eV": 1.38, "stable_charges": [3, 1, -1], "further_charges_may_be_stable": true, "transition_levels": [{"charges": "+3/+1", "above_valence_band_eV": 0.05, "below_conduction_band_eV": 1.33}, {"charges": "+1/-1", "above_valence_band_eV": 0.64, "below_conduction_band_eV": 0.74}]}, "ground_state": {"method": "r²SCAN+rVV10", "program": "our DFT code", "energy_above_hull_meV_per_atom": 37, "magnetic_order": "none"}, "repeats": [{"of": "the study of a defect in HSE06", "report": ["Our DFT code repeated one HSE06 run for each charge that counts (but not −3 and −2, far from stable in VASP), on the structure that was picked from VASP's runs, with its own PAW files. Counting from the valence-band top, it has (+1/−1) at 0.57 eV, where VASP has (+3/+1) at 0.05 eV; (+1/−1) at 0.64 eV. The defect's emission peaks at 0.09 eV (0.12 eV). The band is 0.42 eV wide (0.43 eV) at 300 K, but that keeps the phonons' energy from VASP's forces. The light is that of the transition that was picked from VASP's levels, and its relaxation is 0.58 eV (0.61 eV). VASP's values are in brackets. The relaxations, the gap, the step from the supercell's k-point to the true valence-band top and the permittivity weren't repeated. Our DFT code's orbitals weren't examined, so VASP's runs decide which states count. The larger supercell wasn't repeated, so our DFT code's energies are the first one's, with the changes that VASP found in the larger.", "The light's figures are only for information in both codes.", "The repeat doesn't remove any doubt that the notes give."], "run_times": {"this_calculation": ["Our DFT code, HSE06 single point, 7 runs (1 k-point): from 39 s (48 atoms) to 96 s (47 atoms, spin-polarised) on 16 vCPUs, summing to 7.2 min.", "pydefect, finite-size charge corrections, 5 runs: 2 s each on 4 vCPUs (AMD EPYC), summing to 10 s.", "Our DFT code, r²SCAN+rVV10 single point with band energies (4 atoms, 245 k-points, bands at 26 k-points): 8 s on 4 vCPUs (AMD EPYC).", "Together these used 2.0 vCPU-hours."]}}], "notes_on_the_results": {"notes": ["VASP then relaxed the perfect cell and seven of the defect's structures in HSE06, on the same lattice but without dispersion forces. The perfect cell's atoms moved by up to 0.01 Å, which gained 0.01 eV, and the defect's structures were given the same moves beforehand. The valence-band top is the perfect cell's highest level, moved by r²SCAN's step from its k-point to the true top. The gap of 1.38 eV is HSE06's by our DFT code on r²SCAN's structure, plus the 0.05 eV by which relaxing widened it at the cell's k-point. These values leave out spin–orbit coupling, which narrows the ground state's gap by 0.17 eV.", "With r²SCAN+rVV10, VASP also relaxed the states that are stable or nearly so in a larger supercell, of 96 atoms whose images lie 14.5 Å apart, and corrected them likewise. That changed their energies by +0.07 eV at +3, +0.10 eV at +2, +0.23 eV at +1, +0.18 eV at 0 and +0.21 eV at −1. HSE06 wasn't run in that cell, and its energies at those charges are given the same changes.", "As the Fermi level rises through the gap, the defect's charge goes from +3 to +1, then −1. (+3/+1) lies 0.05 eV above the valence-band top and 1.33 eV below the conduction-band bottom. It takes more than one electron at once (negative U), and there the charge +2 lies 0.13 eV higher. (+1/−1) lies 0.64 eV above the valence-band top and 0.74 eV below the conduction-band bottom. It takes more than one electron at once, but there the charge 0 lies 0.09 eV higher, so near that a negative U isn't shown.", "Counting from the valence-band top, the study from r²SCAN+rVV10's energies, in HSE06's gap of 1.33 eV on r²SCAN's structure, has (+1/−1) at 0.48 eV.", "At a charge of +3, its 4 nearest Al (at first 2.62 Å away) move about 0.5 Å outwards. At a charge of +1, its 4 nearest Al (at first 2.62 Å away) move by up to 0.5 Å outwards and 0.5 Å inwards. At a charge of −1, its 4 nearest Al (at first 2.62 Å away) move about 0.4 Å inwards.", "The defect's own relaxation in HSE06 gained 0.04 eV at +3, 0.03 eV at +2, 0.02 eV at +1, 0.02 eV at 0, 0.01 eV at −1, 0.01 eV at −2 and 0.01 eV at −3.", "The following capture's numbers are only for information, and aren't settled, since one of its two states isn't counted as stable. At a charge of 0 the defect can capture a hole from the valence-band top, which frees 0.73 eV. The atoms then move, by 5.0 amu^½ Å in mass-weighted distance, and give 0.61 eV to phonons, so the emission peaks at 0.12 eV. Of that relaxation, 0.03 eV is the correction for the cell's size, mostly for the ions' polarisation beyond it. The motion and its forces are only those within the cell. By the forces that set off that motion, the phonons' mean energy is 20 meV, and so the Huang–Rhys factor is 30. That makes the band 0.26 eV wide at half its height in the cold, and 0.43 eV at 300 K. The two states' parabolas cross 0.01 eV up, which is the classical barrier to capture without light. Any error in HSE06's gap passes into these energies. This capture is at the level (+1/0), 0.73 eV above the valence-band top and 0.65 eV below the conduction-band bottom. That isn't among the levels above, since the state at a charge of 0 misses being stable by 0.09 eV where it comes nearest. In that state, with one unpaired electron and 35% of the atoms' spin on two Al, its 4 nearest Al (at first 2.62 Å away) move by 0.1 to 0.5 Å inwards.", "That near the valence-band top, and at so high a charge, (+3/+1) may not lie in the gap at all, given the error of the correction for the cell's size."]}, "run_times": {"this_property": ["Our DFT code, r²SCAN single point, 2 runs (4 atoms): 5 s (96 k-points) and 9 s (392 k-points) on 4 vCPUs (AMD EPYC).", "Our DFT code, r²SCAN single point with band energies, 3 runs (4 atoms): from 5 s (96 k-points, bands at 78 k-points) to 5 s (245 k-points, bands at 4 k-points) on 4 vCPUs (AMD EPYC), summing to 15 s.", "Our DFT code, HSE06 single point with band energies (4 atoms, 245 k-points, bands at 4 k-points): 29 s on 16 vCPUs (AMD EPYC).", "Our DFT code, r²SCAN DFPT Γ-point phonons, permittivity and Born charges with their ground state (4 atoms, 216 k-points, 1,000-point k-mesh for the density and further k-points of its own for the field's response): 54 s on 4 vCPUs (AMD EPYC).", "pydefect, finite-size charge corrections, 35 runs: 2 to 4 s each on 4 vCPUs, summing to 77 s.", "Its runs, timed or not, include those on the perfect crystal, and the semilocal search for the defect's structures."]}}